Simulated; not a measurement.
{"formula": "La3Mg4In4", "space_group": "Immm", "property": "electric field gradients and quadrupole couplings", "method": {"name": "r²SCAN", "program": "dft", "known_error": "In our tests on 74 crystals, 83 quadrupole couplings of various elements lay typically 10% from the measured ones, and within 25% four times in five, though small ones can be far off."}, "notes": ["The gradients are for atoms at rest. Vzz is the tensor's principal value of largest size. A coupling is the size of eQVzz/h, for the isotope's tabulated quadrupole moment Q (Stone, IAEA, INDC(NDS)-0833, 2021). A site's number counts its element's sites in the structure's order.", "Spin–orbit coupling is left out, which can move the gradients at and beside In. In our tests it moved some heavy elements' by next to nothing, and Bi's in Bi₂Se₃ by over half."], "caution": "Some of these results are doubtful; see the notes after them.", "structure": {"cell": {"a": 4.863, "b": 7.7, "c": 16.102}, "sites": [["La", "2a", 0, 0, 0], ["La", "4j", 0.5, 0, 0.3766], ["Mg", "8l", 0, 0.3057, 0.3289], ["In", "4h", 0, 0.1905, 0.5], ["In", "4i", 0, 0, 0.2168]], "relaxed_in": "r²SCAN", "starting_structure": "a calculated one from the Alexandria database"}, "values": {"sites": {"La1": {"Vzz_1e21_V_per_m2": -6.82, "asymmetry": 0.51, "isotope": "139La", "quadrupole_coupling_size_MHz": 34.0, "highest_NQR_line_MHz": 7.08}, "La2": {"Vzz_1e21_V_per_m2": 7.56, "asymmetry": 0.03, "isotope": "139La", "quadrupole_coupling_size_MHz": 37.7, "highest_NQR_line_MHz": 8.07}, "Mg": {"Vzz_1e21_V_per_m2": -0.6, "asymmetry": 0.5, "isotope": "25Mg", "quadrupole_coupling_size_MHz": 2.87, "highest_NQR_line_MHz": 0.825}, "In1": {"Vzz_1e21_V_per_m2": -6.26, "asymmetry": 0.97, "isotope": "115In", "quadrupole_coupling_size_MHz": 117, "highest_NQR_line_MHz": 17.9}, "In2": {"Vzz_1e21_V_per_m2": 7.49, "asymmetry": 0.42, "Vzz_axis": "along b", "isotope": "115In", "quadrupole_coupling_size_MHz": 140, "highest_NQR_line_MHz": 23.0}}}, "ground_state": {"method": "r²SCAN", "program": "dft", "energy_above_hull_meV_per_atom": 0, "magnetic_order": "none"}, "notes_on_the_results": {"notes": ["By Löwdin's projections, In1's p orbital along the axis of Vzz holds 0.94 electrons, and the two across it 0.91 each on average; In2's p orbital along the axis of Vzz holds 1.10 electrons, and the two across it 1.15 each on average. These counts move charge from anions to cations, so they compare only between sites with like neighbours, and to about 0.03 electron. In our tests an imbalance of under 0.2 electron followed the gradient poorly.", "At La1, La2 and Mg, a coarser mesh of k-points may change the gradient by up to a quarter, or by 0.04 × 10²¹ V/m² where it is small.", "Where the asymmetry is near 1, Vzz's sign and axis say little."]}, "run_times": {"this_property": ["r²SCAN single point with electric field gradients, 2 runs (11 atoms): 10 s (320 k-points) and 18 s (648 k-points) on 16 vCPUs (AMD EPYC).", "r²SCAN single point (11 atoms, 320 k-points): 17 s on 16 vCPUs (AMD EPYC).", "Together these used 12 vCPU-minutes."]}}